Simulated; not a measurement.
{"formula": "YbAg2", "space_group": "I4/mmm", "property": "altermagnetism and spin splitting", "method": {"name": "r²SCAN", "program": "dft", "known_error": "Its classing of a given order agreed with a second analysis for all 137 antiferromagnets in our tests, so it is as sure as the calculated order and structure."}, "notes": ["In the calculated order, spins are opposed in all of the Yb–Yb pairs at 3.67 Å and in none at 5.20 Å. The real crystal's pattern can be another.", "The values leave out spin–orbit coupling.", "The remaining notes are on the crystal's structure and ground state.", "A real form can lie above another if it is made at high pressure or temperature. DFT can also misrank two forms, as r²SCAN puts rutile above anatase, and hcp Co above bcc.", "r²SCAN binds trivalent Yb too weakly, by about 0.6 eV for each Yb atom beyond its usual error, and divalent YbCl₂ by 0.4, in our tests against measurement. It also puts Yb's filled 4f levels too high, which narrows the gap of a compound of divalent Yb or closes it."], "caution": "The crystal's structure or ground state is in some doubt; see the notes after the results.", "structure": {"cell": {"a": 3.674, "c": 9.452}, "sites": [["Yb", "2a", 0, 0, 0], ["Ag", "4e", 0, 0, 0.3247]], "relaxed_in": "r²SCAN", "starting_structure": "a calculated one from the Materials Project"}, "values": {"is_altermagnet": false, "largest_spin_moment_within_a_sphere_μB": 0.21}, "ground_state": {"method": "r²SCAN", "program": "dft", "energy_above_hull_meV_per_atom": 34, "magnetic_order": "antiferromagnetic", "kind_of_order_is_decided_in_this_method": false}, "notes_on_the_results": {"notes": ["It isn't an altermagnet, since a translation takes one spin's atoms to the other's, which makes the two spins' bands the same at every k-point. None of the orders that were searched is one.", "The remaining notes are on the crystal's structure and ground state.", "The crystal lies 34 meV per atom above another structure of this formula, one from the Materials Project in space group Imma.", "The magnetic order is undecided, since the lowest states are too close to rank with confidence. DFT often gives a metal weak moments that the real one lacks, so this one's may not be real.", "Spin–orbit coupling takes the ground state's density of states at the Fermi level from 1.09 to 1.88 per eV per atom. So large a change may come from a sharp peak, and is then unreliable."]}}